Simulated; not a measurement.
{"formula": "Li4Ca(BO3)2", "space_group": "Pnnm", "property": "point defect", "of": {"defect": "La on Ca's site"}, "method": {"name": "DD-RSH-CAM supercell at one k-point, with the atoms held where r²SCAN left them after a search in PBEsol, and corrected for its size", "program": "VASP 6.6.1, with our DFT code for the band gap and the permittivities, and pydefect 0.10.1 for the correction", "known_error": "Seventeen donors' levels were 0.19 eV from measured ones on average, but the six deeper than 0.1 eV were 0.4 off and the worst 1.7."}, "notes": ["Charges from +1 to −1 were calculated, in a supercell of 104 atoms whose images lie 10.6 Å apart. There, at one mean-value k-point, away from Γ, VASP relaxed eleven defect structures with PBEsol, and then, with r²SCAN, the best at each charge that the defect held. A relaxation stops, often at its first step in the second functional, once it is predicted to gain under 4 meV more in the first or 8 meV in the second, and that gain is counted. One that runs out of steps may have up to 50 meV left. The size correction (after Kumagai and Oba) uses a static permittivity of 5.6 to 11.6 by axis.", "VASP then ran DD-RSH-CAM on three of the defect's structures and on the perfect cell, with the atoms held. Those are the states that were stable in r²SCAN or might become so, with any other spin that lay lowest in PBEsol but that neither of the two could hold, and the hybrid hasn't tested any other charge. The valence-band top is the perfect cell's highest level, moved by r²SCAN's step from its k-point to the true top, and the gap of 9.3 eV is DD-RSH-CAM's by our DFT code. DD-RSH-CAM's share of exact exchange falls from 100% at short range to 38% at long range, which is the inverse of the crystal's electronic permittivity, and is half way between at 0.3 Å.", "Where La has a partly filled d or f shell, its levels are less sure, since its structures and spins come from semilocal functionals, and a hybrid too can misplace such a shell.", "This La has its usual valence at a charge of +1, so at −1 the last electrons may be trapped on the host's atoms beside it. Only the nearest neighbours are listed, so longer bonds may be left out.", "In our tests on nine oxides of Zn, Cd or main-group metals, DD-RSH-CAM's gap was always wider than the measured one, by 0.7 eV on average. So this gap may be too wide, and levels may lie nearer one edge or both than is given.", "The remaining notes are on the crystal's structure and ground state.", "The gap in r²SCAN is typically 20 to 30% too narrow, by our tests."], "caution": "Some of these results are doubtful; see the notes after them.", "structure": {"cell": {"a": 8.055, "b": 9.211, "c": 3.464}, "sites": [["Li", "4g", 0.169, 0.4523, 0], ["Li", "4g", 0.4854, 0.8019, 0], ["Ca", "2a", 0, 0, 0], ["B", "4g", 0.2274, 0.7098, 0], ["O", "4g", 0.0711, 0.6499, 0], ["O", "4g", 0.2526, 0.8584, 0], ["O", "4g", 0.3647, 0.6188, 0]], "relaxed_in": "r²SCAN", "starting_structure": "a calculated one from the Materials Project"}, "values": {"host_band_gap_eV": 9.27, "stable_charges": [1, -1], "further_charges_may_be_stable": true, "transition_levels": [{"charges": "+1/-1", "above_valence_band_eV": 7.83, "below_conduction_band_eV": 1.45}]}, "ground_state": {"method": "r²SCAN", "program": "our DFT code", "energy_above_hull_meV_per_atom": 0, "magnetic_order": "none"}, "notes_on_the_results": {"notes": ["As the Fermi level rises through the gap, the defect's charge goes from +1 to −1. (+1/−1) lies 7.83 eV above the valence-band top and 1.45 eV below the conduction-band bottom. It takes more than one electron at once, but there the charge 0 lies 0.03 eV higher, so near that a negative U isn't shown.", "Counting from the valence-band top, the study from r²SCAN's energies, in HSE06's gap of 6.7 eV, has (+1/−1) at 5.73 eV. That puts (+1/−1) 0.95 eV below HSE06's conduction-band bottom.", "At a charge of +1, it has 6 O at 2.37 to 2.48 Å, where Ca had 6 O at 2.32 to 2.42 Å. At a charge of −1, it has 6 O at 2.29 to 2.55 Å, where Ca had 6 O at 2.32 to 2.42 Å, and lies 0.3 Å off the site.", "At a charge of −1, DD-RSH-CAM leaves a force of 0.8 eV/Å, net of any in the perfect cell, on an atom, so that state might gain up to some tenths of an eV by relaxing."]}, "run_times": {"this_property": ["Our DFT code, r²SCAN DFPT permittivity and Born charges with their ground state (26 atoms, 40 k-points, further k-points of its own for the field's response): 11 s on 16 vCPUs (AMD EPYC).", "Our DFT code, RPA@r²SCAN dielectric matrix at one q-point with its ground state (26 atoms, 3 k-points, 1,072 empty bands, 150 eV screening cutoff): 28 s on 16 vCPUs (Intel Xeon).", "Our DFT code, DD-RSH-CAM single point (26 atoms, 24 k-points): 47 s on 16 vCPUs (Intel Xeon).", "Our DFT code, DD-RSH-CAM's screened stand-in single point with band energies (26 atoms, 24 k-points, bands at 1 k-point): 57 s on 16 vCPUs (Intel Xeon).", "Our DFT code, r²SCAN single point (26 atoms, 40 k-points): 9 s on 4 vCPUs (Intel Xeon).", "Our DFT code, HSE06 single point with band energies (26 atoms, 24 k-points, bands at 1 k-point): 60 s on 16 vCPUs (Intel Xeon).", "Our DFT code, r²SCAN single point with band energies (26 atoms, 108 k-points, bands at 4 k-points): 11 s on 4 vCPUs (Intel Xeon).", "Our DFT code, r²SCAN DFPT Γ-point phonons, permittivity and Born charges with their ground state (26 atoms, 40 k-points, further k-points of its own for the field's response): 39 s on 16 vCPUs (AMD EPYC).", "pydefect, finite-size charge corrections, 12 runs: 2 to 3 s each on 4 vCPUs, summing to 27 s.", "Its runs, timed or not, include those on the perfect crystal, and the semilocal search for the defect's structures."]}}